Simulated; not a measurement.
{"formula": "C4H4N8O2", "space_group": "P2_1/c", "property": "band gap", "method": {"name": "HSE06, without phonons or spin–orbit coupling, but for the values that name the coupling", "program": "dft", "known_error": ""}, "notes": ["HSE06's band edges were sought on its k-mesh, at points where the ground state's bands lie at or near their edges, and where its own levels pointed to a narrower gap. So a place that symmetry doesn't fix is usually taken from those bands, and is only rough.", "Coordinates of k are in the reciprocal axes of the conventional cell."], "structure": {"cell": {"a": 7.575, "b": 6.288, "c": 7.656, "beta": 108.13}, "sites": [["C", "4e", 0.2151, 0.1411, 0.1578], ["C", "4e", 0.2774, 0.706, 0.6208], ["H", "4e", 0.0051, 0.0486, 0.2706], ["H", "4e", 0.3381, 0.6527, 0.0845], ["O", "4e", 0.2179, 0.1652, 0.6558], ["N", "4e", 0.1074, 0.0039, 0.2171], ["N", "4e", 0.1448, 0.7052, 0.694], ["N", "4e", 0.3281, -0.0008, 0.0958], ["N", "4e", 0.4588, 0.0744, 0.0251]], "relaxed_in": "r²SCAN+rVV10", "starting_structure": "a measured one from the Crystallography Open Database"}, "values": {"band_gap_eV": 3.31, "gap_type": "indirect", "valence_top_at": "near k = (0, 0.38, 0)", "conduction_bottom_at": "zone-boundary point k = (0.5, 0, 0)", "least_direct_gap_eV": 3.44, "least_direct_gap_at": "near k = (0, 0.25, 0)", "band_gap_with_spin_orbit_eV": 3.32}, "ground_state": {"method": "r²SCAN+rVV10", "program": "dft", "energy_above_hull_meV_per_atom": 351, "band_gap_eV": 2.37, "magnetic_order": "none"}, "notes_on_the_results": {"notes": ["The gap with spin–orbit coupling is HSE06's, plus the 0.01 eV that the coupling adds to the gap in r²SCAN on this structure."]}, "run_times": {"this_property": ["HSE06 single point with band energies (36 atoms, 30 k-points, bands at 8 k-points): 21 s on 16 vCPUs (AMD EPYC).", "r²SCAN single point (36 atoms, 30 k-points): 11 s on 4 vCPUs (AMD EPYC).", "r²SCAN single point (36 atoms, 120 k-points): 8 s on 16 vCPUs (AMD EPYC).", "r²SCAN single point with band energies, 3 runs (36 atoms, 30 k-points): from 6 s (bands at 38 k-points) to 11 s (bands at 93 k-points) on 16 vCPUs (AMD EPYC), summing to 26 s.", "r²SCAN+SOC single point with band energies (36 atoms, 30 k-points, with a search for the band edges over many further k-points): 12 s on 16 vCPUs (AMD EPYC).", "Together these used 19 vCPU-minutes.", "Of these, the runs added for a study of the band edges with spin–orbit coupling (methods run: r²SCAN, r²SCAN+SOC) used 13 vCPU-minutes.", "A calculation may also rest on runs that weren't added for it."]}}